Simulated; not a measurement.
{"formula": "Ca2GeSe4", "space_group": "P2_1", "property": "orbital make-up of the electronic states", "method": {"name": "r²SCAN+rVV10, with Löwdin's projections of the states", "program": "our DFT code", "known_error": "In our tests on 61 crystals, our DFT code and VASP agreed within 0.05 eV on a centre and 1 point on a share nine times in ten, but another choice of orbitals often changes a share by 10 to 60% of itself, and typically moves a centre by 0.1 eV, or by 0.3 for an early metal's d and 0.7 for a metal's p."}, "notes": ["Our DFT code projects the states on free atoms' orbitals, made orthogonal by Löwdin's method, and our own script averages over energy, so counts and shares are approximate.", "A shell's centre is the mean energy of the middle 80% of its filled states, over all its element's atoms, and its marks are the means around their 10% and 90% points. Its count includes its share of the bonds, so a formally empty shell has one too.", "Energies are from the valence-band top, and states are counted down to −17 eV. A shell may have gaps between its marks, so its centre is a mean and needn't be a level. Weight in a distant band can pull a mark far out, and the centre too.", "The shares of the highest filled and the lowest empty state are means over any states that are degenerate with them. Those within 0.3 eV can differ, since a flatter band nearby can outweigh that state.", "The rest of the states lies in shells that aren't named, such as most elements' outer s, or in no orbital, as between the atoms. Most metals' empty p shells aren't projected on, so their neighbours' counts and shares take in part of that weight.", "The empty d shell of Ca is projected on for the shares, and not for the counts.", "The d shell of Ca is wide enough to take in part of the neighbours' states, so its weight in the filled states can be too high.", "These states are calculated without spin–orbit coupling, which would split Se 4p.", "The remaining notes are on the crystal's structure and ground state.", "The gap in r²SCAN+rVV10 is typically 20 to 30% too narrow, by our tests."], "caution": "The crystal's structure or ground state is in some doubt; see the notes after the results.", "structure": {"cell": {"a": 6.794, "b": 7.039, "c": 7.92, "beta": 107.35}, "sites": [["Ca", "2a", 0.2267, 0, 0.0559], ["Ca", "2a", 0.2432, 0.0226, 0.5604], ["Ge", "2a", 0.2372, 0.4642, 0.8097], ["Se", "2a", 0.0229, 0.7289, 0.2616], ["Se", "2a", 0.0268, 0.7361, 0.7545], ["Se", "2a", 0.4335, 0.3992, 0.1012], ["Se", "2a", 0.4346, 0.4162, 0.6151]], "relaxed_in": "r²SCAN+rVV10", "starting_structure": "a calculated one from the Open Quantum Materials Database"}, "values": {"filled_shells": {"Ge 4s": {"electrons_per_atom": 1.3, "centre_eV": -9.44, "lower_mark_eV": -13.6, "upper_mark_eV": -6.9}, "Ge 4p": {"electrons_per_atom": 2.3, "centre_eV": null, "lower_mark_eV": null, "upper_mark_eV": -2.4}, "Se 4p": {"electrons_per_atom": 4.9, "centre_eV": -1.84, "lower_mark_eV": -4.3, "upper_mark_eV": -0.4}}, "shares_within_0.3_eV_of_the_valence_band_top_percent": {"Se 4p": 93, "Ca 3d": 5, "Ge 4p": 1, "the rest": 2}, "shares_within_0.3_eV_of_the_conduction_band_bottom_percent": {"Se 4p": 42, "Ge 4s": 32, "Ca 3d": 12, "Ge 4p": 1, "the rest": 13}, "shares_of_the_highest_filled_state_percent": {"Se 4p": 94, "Ca 3d": 4, "the rest": 1}, "shares_of_the_lowest_empty_state_percent": {"Se 4p": 39, "Ge 4s": 33, "Ca 3d": 12, "the rest": 16}}, "ground_state": {"method": "r²SCAN+rVV10", "program": "our DFT code", "energy_above_hull_meV_per_atom": 58, "magnetic_order": "none"}, "notes_on_the_results": {"notes": ["Part of Ge 4p lies far down, among the s bands, which pull its lower mark down to −12.2 eV, and can pull its centre too, which comes out at −5.57 eV, so neither is given as a value.", "The remaining notes are on the crystal's structure and ground state.", "Another structure of this formula, one built by analogy with a form of Ca₂SiSe₄, in space group Pnma, lies 38 meV per atom below the crystal."]}, "run_times": {"this_property": ["Our DFT code, r²SCAN+rVV10 single point with density of states, 2 runs (14 atoms, 4×4×4 k-mesh, 576-point k-mesh for the density of states): 98 s to 1.7 min each on 16 vCPUs (AMD EPYC).", "Of these, the runs added for the analysis of the shells (methods run: r²SCAN+rVV10) used 28 vCPU-minutes.", "Of these, the runs added for the analysis of the band edges (methods run: r²SCAN+rVV10) used 26 vCPU-minutes.", "A calculation may also rest on runs that weren't added for it."]}}